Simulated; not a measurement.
{"material": "amorphous As₄₉Te₄₀Se₁₁", "nominal_atomic_percent": {"As": 49.0, "Se": 11.0, "Te": 40.0}, "how_its_cells_were_made": "A learned potential (a NEP) cooled 6 melts of about 100 atoms (starting temperature 1200 K) at 0.7 K/ps, under 0.3 GPa, and another, PET-MAD, annealed them. VASP, in r²SCAN+rVV10 without spin, then relaxed each glass's atoms and volume at 0 K. The melts were cooled under a load, which was chosen to bring six trial glasses near their measured densities. So fast a quench leaves more disorder than a real glass has, and the composition may really crystallise or unmix.", "cell": "Number 1 of 6. One cell's values scatter about the glass's.", "atoms_in_the_cell": {"As": 48, "Se": 11, "Te": 39}, "structure": {"method": "A learned potential's quench, last relaxed in r²SCAN+rVV10 by our DFT code.", "cubic_cell_side_angstrom": 14.419, "positions_angstrom": {"As": [[7.0, 9.49, 13.08], [13.04, 5.69, 12.07], [5.2, 4.04, 6.72], [9.99, 2.55, 9.53], [8.95, 8.03, 4.86], [2.1, 12.7, 9.88], [12.91, 7.49, 10.35], [8.66, 1.1, 3.68], [14.17, 1.83, 4.44], [13.9, 13.48, 3.01], [3.5, 4.1, 3.4], [7.09, 8.16, 3.2], [0.55, 7.74, 5.64], [9.14, 0.29, 9.98], [13.92, 12.81, 12.73], [8.08, 13.09, 4.01], [4.56, 8.5, 1.28], [3.33, 9.75, 4.66], [10.72, 11.2, 3.43], [6.17, 13.0, 9.24], [5.26, 13.92, 5.66], [9.14, 4.27, 6.53], [7.62, 2.33, 6.93], [7.28, 5.71, 2.72], [9.45, 11.39, 10.67], [3.65, 1.28, 5.09], [1.09, 5.67, 12.14], [11.1, 13.21, 10.16], [10.76, 8.71, 3.22], [6.43, 1.42, 12.23], [2.49, 14.25, 7.98], [2.75, 11.05, 13.11], [7.88, 8.84, 9.18], [5.4, 2.91, 4.48], [5.52, 9.95, 11.1], [11.82, 1.58, 5.25], [12.22, 14.01, 6.64], [11.29, 7.01, 6.84], [0.83, 14.39, 11.3], [8.56, 6.16, 0.54], [7.57, 6.32, 8.79], [7.12, 5.71, 6.38], [1.16, 8.92, 3.56], [10.26, 9.49, 9.24], [0.59, 5.63, 8.26], [3.37, 12.51, 6.4], [11.5, 13.54, 12.61], [2.42, 7.58, 0.34]], "Se": [[1.42, 6.85, 2.41], [5.82, 7.55, 13.85], [7.64, 3.11, 9.21], [5.76, 12.9, 3.53], [10.97, 0.55, 3.23], [12.43, 5.72, 8.66], [3.38, 9.15, 11.8], [8.86, 11.96, 2.06], [0.8, 7.71, 9.7], [13.89, 3.65, 3.03], [2.18, 9.19, 6.73]], "Te": [[12.73, 2.07, 11.87], [5.41, 12.5, 11.73], [10.19, 11.11, 7.13], [9.98, 4.56, 4.05], [7.87, 0.14, 14.01], [12.48, 7.06, 14.2], [1.25, 4.08, 14.21], [7.79, 2.17, 1.49], [13.45, 2.4, 0.1], [4.14, 2.18, 13.37], [2.97, 0.85, 2.55], [7.06, 4.01, 12.51], [0.01, 11.61, 8.81], [2.41, 0.05, 13.44], [1.31, 3.94, 10.09], [8.59, 7.88, 11.61], [3.07, 5.4, 5.65], [14.09, 10.6, 11.36], [1.94, 12.72, 2.41], [10.94, 4.98, 0.81], [7.72, 10.01, 6.17], [0.96, 9.75, 0.15], [12.67, 11.48, 1.72], [13.43, 1.16, 8.32], [9.25, 8.65, 1.04], [8.86, 14.38, 7.35], [4.66, 11.06, 0.56], [5.32, 8.05, 5.25], [14.16, 12.62, 5.46], [5.07, 6.73, 9.46], [10.18, 3.51, 11.97], [4.59, 4.41, 11.03], [4.92, 5.3, 1.56], [0.72, 2.9, 6.79], [4.73, 0.78, 8.89], [12.75, 9.12, 6.29], [10.55, 11.08, 13.03], [4.75, 11.09, 8.09], [12.48, 5.41, 4.95]]}}, "density": {"method": "The volume that VASP's r²SCAN+rVV10 gave after the learned potential's quench.", "known_error": "It was about 4% under the measured density in 32 chalcogenide glasses and films.", "g_per_cm3": 5.23}, "thermal_conductivity": {"method": "Calculated by the harmonic theory of Allen and Feldman, in r²SCAN+rVV10 without spin, by our plane-wave PAW DFT code. That relaxed the cell's atoms again at its volume, to 0.003 eV/Å, and found its force constants by perturbation theory, at 300 eV and Γ. They were interpolated to 4×4×4 wavevectors, with the long-ranged forces of the Born charges. A mode's diffusivity sums its couplings to the others by the heat flux, and we gave that sum's delta function a Gaussian's standard deviation of 0.34 meV, which is four spacings of the lower half of the modes. The modes have Bose–Einstein statistics, and the structure is frozen at every temperature. Anharmonicity, the long free paths of sound waves, any electrons' heat and a film's interfaces are left out.", "known_error": "It usually reads low, and it failed its check on changes. For about 35 chalcogenide glasses and films at room temperature, it gave a median of about 0.75 of the measured value, and 0.6 to 1.15 for eight in ten. Most bulk selenides read about 0.7, as did Ge₂Sb₂Te₅, the best-measured film, while one laboratory's films and two Te-rich glasses mostly read high. It followed the changes among bulk Ge–Ga–Se glasses, but among like tellurides it did worse than assuming none. Other temperatures are unchecked, and many such glasses soften or crystallise below 600 K.", "at_300_k_w_per_m_k": 0.14, "along_x_y_and_z_at_300_k_w_per_m_k": [0.154, 0.127, 0.138], "by_temperature_w_per_m_k": {"100 K": 0.131, "150 K": 0.136, "200 K": 0.138, "250 K": 0.14, "300 K": 0.14, "400 K": 0.141, "500 K": 0.141, "600 K": 0.141}}, "dielectric_response": {"method": "Perturbation theory in r²SCAN+rVV10 by our DFT code, on one shifted k-point, with the ions' part from the harmonic modes at Γ. One soft mode can dominate that part in a cell.", "known_error": "These weren't checked against measurements, and defect levels in a quenched cell's gap can inflate them. In 99 chalcogenide cells the electronic constant was a median 6% above that of a method in VASP, and the static one 9%. In this cell, the program warned that the k-points may be too few for this response.", "electronic_dielectric_constant": 15.2, "static_dielectric_constant": 20.7, "mean_born_charges_e": {"As": 0.79, "Se": -1.49, "Te": -0.56}}, "run_times": ["r²SCAN+rVV10 relaxation, perturbation theory with a field and Allen–Feldman sums in our DFT code (98 atoms): 969 s on 16 vCPUs (AMD EPYC)."]}